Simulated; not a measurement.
{"formula": "Sr2GdCu2NbO8", "space_group": "I4/mcm", "property": "magnetic ground state among collinear orders", "method": {"name": "r²SCAN+U (U = 3 eV on Cu)", "program": "dft", "known_error": "It can choose the wrong order, or give one to a crystal that really has none, and on three antiferromagnets of divalent Cu in our tests, r²SCAN with a U made the strongest coupling 1.3 to 1.9 times the measured one. Its competing phases and elements may have used one too. Put on one zero, their energies agreed within 0.13 meV per atom in nine of ten, but about one magnetic run in fifty ended in another state."}, "notes": ["The moments are spins alone, and a site's is that within a sphere whose radius is about 0.4 of its atom's shortest bond.", "In our tests on ten oxides and oxychlorides of divalent Cu, the gap in r²SCAN with a U missed measured ones by 0.4 eV on average, and was from 1.0 too narrow to 0.4 too wide."], "caution": "Some of these results are doubtful; see the notes after them.", "structure": {"cell": {"a": 5.468, "c": 23.3}, "sites": [["Sr", "8g", 0, 0.5, 0.1001], ["Gd", "4b", 0, 0.5, 0.25], ["Cu", "8f", 0, 0, 0.1792], ["Nb", "4c", 0, 0, 0], ["O", "8f", 0, 0, 0.0837], ["O", "8h", 0.1837, 0.6837, 0], ["O", "16l", 0.2434, 0.7434, 0.3135]], "relaxed_in": "r²SCAN+U (U = 3 eV on Cu)", "starting_structure": "a calculated one from the Open Quantum Materials Database"}, "values": {"magnetic_order": "antiferromagnetic", "kind_of_order_is_decided_in_this_method": true, "net_moment_μB_per_formula_unit": 0.0, "site_moments_μB": {"Gd": [6.88, -6.88], "Cu": [0.6, -0.6]}, "list_of_orders": [{"order": "the ground state's order (spins opposed in all of the Cu–Cu pairs at 3.35 Å, all at 3.87 Å, all of the Gd–Gd pairs at 3.87 Å and half of the Cu–Gd pairs at 3.21 Å)", "energy_meV_per_magnetic_atom": -116}, {"order": "spins opposed in none of the Cu–Cu pairs at 3.35 Å, all at 3.87 Å, all of the Gd–Gd pairs at 3.87 Å and half of the Cu–Gd pairs at 3.21 Å", "energy_meV_per_magnetic_atom": -113}, {"order": "spins opposed in none of the Cu–Cu pairs at 3.35 Å, all at 3.87 Å, none of the Gd–Gd pairs at 3.87 Å and half of the Cu–Gd pairs at 3.21 Å", "energy_meV_per_magnetic_atom": -113}, {"order": "Cu opposed to Gd (spins opposed in none of the Cu–Cu pairs at 3.35 Å, none at 3.87 Å, none of the Gd–Gd pairs at 3.87 Å and all of the Cu–Gd pairs at 3.21 Å)", "energy_meV_per_magnetic_atom": -4.7}, {"order": "parallel spins", "energy_meV_per_magnetic_atom": 0}]}, "ground_state": {"method": "r²SCAN+U", "program": "dft", "energy_above_hull_meV_per_atom": 5}, "notes_on_the_results": {"notes": ["By their coarse meshes of k-points, the list's energies can be several meV off.", "Cu spins are opposed in all of the Cu–Cu pairs at 3.30 Å and in all at 3.87 Å. Gd spins are opposed in all of the Gd–Gd pairs at 3.87 Å and in none at 5.47 Å. The pairs of Cu spins that O bridges at over 140° are Cu–O–Cu at 3.87 Å (170°), all opposed.", "This is the lowest state found from 14 collinear starts. The list's distances and energies, per Gd or Cu atom, are from rougher runs with fewer k-points, on the structure relaxed from parallel spins. With the two compared states relaxed and with the full k-points, this state lies 121 meV per Gd or Cu atom below parallel spins. The list leaves out further states, from −62 up. In the list, the states at −4.7 and 0 are metals.", "The electrons with a U may settle in several states, and this is the lowest that a search found in this cell."]}}